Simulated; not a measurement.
{"formula": "Pt3O4", "space_group": "Pm-3n", "property": "orbital make-up of the electronic states", "method": {"name": "r²SCAN, with Löwdin's projections of the states", "program": "our DFT code", "known_error": "In our tests on 61 crystals, our DFT code and VASP agreed within 0.05 eV on a centre and 1 point on a share nine times in ten, but another choice of orbitals often changes a share by 10 to 60% of itself, and typically moves a centre by 0.1 eV, or by 0.3 for an early metal's d and 0.7 for a metal's p."}, "notes": ["Our DFT code projects the states on free atoms' orbitals, made orthogonal by Löwdin's method, and our own script averages over energy, so counts and shares are approximate.", "A shell's centre is the mean energy of the middle 80% of its filled states, over all its element's atoms, and its marks are the means around their 10% and 90% points. Its count includes its share of the bonds, so a formally empty shell has one too.", "What a shell has below the lowest energy that is counted, as in the 2s bands of N, O and F, is left out, so its count can be short.", "Energies are from the Fermi level, and states are counted down to −12 eV. A shell may have gaps between its marks, so its centre is a mean and needn't be a level. Weight in a distant band can pull a mark far out, and the centre too.", "Densities of states are of both spins, and are converged to about 5%, except beside narrow peaks and in dips. Those at the Fermi level are averaged over about 0.1 eV, so beside a steep edge they take in its tail.", "The rest of the states lies in shells that aren't named, such as most elements' outer s, or in no orbital, as between the atoms. Most metals' empty p shells aren't projected on, so their neighbours' counts and shares take in part of that weight.", "These states are calculated without spin–orbit coupling, which would split Pt 5d."], "values": {"filled_shells": {"Pt 5d": {"electrons_per_atom": 8.0, "centre_eV": -3.43, "lower_mark_eV": -7.3, "upper_mark_eV": -0.6}, "O 2p": {"electrons_per_atom": 4.9, "centre_eV": -4.73, "lower_mark_eV": -7.9, "upper_mark_eV": -0.6}}, "states_at_the_fermi_level_per_eV_per_atom": 0.61, "mean_states_per_eV_per_atom_in_ranges_from_the_fermi_level": {"−1.5 to 0 eV": 0.81, "−0.3 to 0 eV": 0.78, "0 to 0.3 eV": 0.37, "0 to 1.5 eV": 0.2}, "shares_at_the_fermi_level_percent": {"Pt 5d": 52, "O 2p": 41, "the rest": 7}, "states_at_the_fermi_level_per_eV_per_atom_of_its_element": {"Pt 5d": 0.74, "O 2p": 0.44}}, "structure": {"cell": {"a": 5.594}, "sites": [["Pt", "6c", 0.25, 0, 0.5], ["O", "8e", 0.25, 0.25, 0.25]], "relaxed_in": "r²SCAN", "starting_structure": "a measured one from the Crystallography Open Database"}, "ground_state": {"method": "r²SCAN", "program": "our DFT code", "energy_above_hull_meV_per_atom": 0, "magnetic_order": "none"}, "notes_on_the_results": {"notes": ["Within 1.5 eV of the Fermi level the density of states, per eV and atom and averaged over about 0.1 eV, is highest (1.53) at −0.55 eV. It stays above half of that from −0.93 to −0.18 eV. Within 1.5 eV of the Fermi level it is lowest (0.046) at the upper end of that range."]}, "run_times": {"this_property": ["Our DFT code, r²SCAN single point with density of states (14 atoms, 7×7×7 k-mesh, 12×12×12 k-mesh for the density of states): 11 s on 16 vCPUs (AMD EPYC)."]}}